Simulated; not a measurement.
{"formula": "TlGaSe2", "space_group": "C2/c", "property": "an insulator's optical gap, which is its quasiparticle gap less the exciton's binding", "method": {"name": "G₀W₀ with the Wannier–Mott model, starting from the crystal as relaxed in r²SCAN+rVV10", "program": "dft", "as_run": ["Optical gap by G₀W₀, with the Wannier–Mott model in place of the Bethe–Salpeter equation, in the DFT code, from r²SCAN's states on its structure from r²SCAN+rVV10. Spin–orbit coupling, phonons and the ions' screening are left out."], "by_quantity": ["optical gap: G₀W₀ and the Wannier–Mott model, for the lowest exciton, which may be dark or indirect; estimated for the indirect exciton, with the direct one at 2.35 eV, and with the binding by the Wannier–Mott model"], "in_general": "The lowest singlet exciton's binding energy is taken off G₀W₀'s gap from r²SCAN, which copper can make 1 eV too low. Spin–orbit coupling, phonons and the ions' screening are left out. The result missed 45 measured optical gaps above 3 eV by 0.4 eV on average, against HSE06's 0.8. It was 0.3 eV too high in d⁰ and f⁰ oxides under 5 eV, probably partly because our basis is incomplete, and averaged 0.3 too low above 5 eV. The DFT code calculates the quasiparticle levels and solves the equation. Our own scripts extrapolate both in k-points and basis, subtract the binding from the gap, and use the Wannier–Mott formula for an exciton that is too wide.", "caveats": ["No parameter was fitted to measurement, but r²SCAN is G₀W₀'s usual start here because it came nearest to measured gaps in tests, which may have included this crystal."]}, "notes": ["Optical gap by G₀W₀, with the Wannier–Mott model in place of the Bethe–Salpeter equation, in the DFT code, from r²SCAN's states on its structure from r²SCAN+rVV10. Spin–orbit coupling, phonons and the ions' screening are left out."], "values": {"optical_gap_by_G₀W₀_and_the_Wannier–Mott_model_in_eV": "2.24 (estimated for the indirect exciton, with the direct one at 2.35 eV, and with the binding by the Wannier–Mott model)", "energy_of_the_lowest_direct_exciton_by_G₀W₀_and_the_Wannier–Mott_model_in_eV": 2.35, "excess_of_the_least_direct_gap_over_the_band_gap_by_G₀W₀_before_the_exciton_in_eV": 0.11, "binding_energy_of_the_exciton_that_the_optical_gap_counts_in_eV": "0.05 (by the Wannier–Mott model)", "band_gap_by_G₀W₀_before_the_exciton_in_eV": 2.29, "is_found_to_have_a_dark_or_weak_lowest_exciton_with_no_bright_line_within_0.4_eV_(counted_as_no_if_its_brightness_isn't_calculated)": false}, "structure": {"cell": {"a": 10.753, "b": 10.746, "c": 15.628, "beta": 100.84}, "sites": [["Tl", "8f", 0.0471, 0.2002, 0.391], ["Tl", "8f", 0.2165, 0.4426, 0.119], ["Ga", "8f", 0.0999, 0.1839, 0.6622], ["Ga", "8f", 0.1475, 0.4311, 0.8405], ["Se", "4e", 0, 0.4337, 0.25], ["Se", "4e", 0, 0.9546, 0.25], ["Se", "8f", 0.0499, 0.306, 0.9361], ["Se", "8f", 0.2045, 0.0632, 0.5667], ["Se", "8f", 0.2391, 0.1936, 0.2469]], "relaxed_in": "r²SCAN+rVV10", "starting_structure": "a measured one from the Crystallography Open Database"}, "notes_on_the_results": {"notes": ["Band gap by G₀W₀: 2.29 eV, indirect, from Γ to a point near k = (0, 0.33, 0). At their nearest, the two edges' k-points lie 0.19 Å⁻¹ apart. The least direct gap is 2.40 eV, at a point near k = (0, 0.16, 0). Here k is in the reciprocal axes of the conventional cell.", "The bands' curvature at r²SCAN's least direct gap suggests an exciton with a radius of 21 Å, too wide for the equation's k-meshes, so the equation wasn't tried. The Wannier–Mott model stands in, with r²SCAN's masses and an electronic permittivity of 7.48 by perturbation theory. It gives a binding energy of 0.05 eV. The exciton's brightness isn't calculated.", "Optical gap: 2.24 eV, with a numerical error of about 0.08 eV. That is an estimate of the indirect exciton's energy. Only the direct exciton is calculated, which lies at 2.35 eV, and the indirect one is taken to be bound as strongly. Light makes an indirect exciton only with a phonon, so absorption begins weakly.", "Spin–orbit coupling narrows r²SCAN's gap by 0.24 eV, which isn't included."], "on_the_method": {"caveats": ["The bands' curvature at r²SCAN's least direct gap suggests an exciton with a radius of 21 Å, too wide for the equation's k-meshes, so the equation wasn't tried. The Wannier–Mott model stands in, with r²SCAN's masses and an electronic permittivity of 7.48 by perturbation theory. It gives a binding energy of 0.05 eV.", "Optical gap: 2.24 eV, with a numerical error of about 0.08 eV. That is an estimate of the indirect exciton's energy."], "uncertainty_of_the_calculation": {"optical gap": "0.08 eV"}}}, "run_times": {"this_calculation": ["G₀W₀@r²SCAN quasiparticle energies with their ground state, 2 runs (32 atoms): 50 s (1 k-point, 2,463 bands, 105 eV screening cutoff) and 4.5 min (4 k-points, 2,246 bands, 100 eV screening cutoff) on 16 vCPUs.", "G₀W₀@r²SCAN quasiparticle energies with their ground state, 3 runs (32 atoms): from 85 s (1 k-point, 4,564 bands, 165 eV screening cutoff) to 6.0 min (1 k-point, 8,738 bands, 260 eV screening cutoff) on 60 vCPUs (AMD EPYC), summing to 9.2 min.", "G₀W₀@r²SCAN quasiparticle energies with their ground state (32 atoms, 1 k-point, 2,246 bands, 100 eV screening cutoff): 48 s on 4 vCPUs (AMD EPYC).", "r²SCAN+rVV10 single point with band energies (32 atoms, 16 k-points, bands at 3 k-points): 10 s on 16 vCPUs (AMD EPYC).", "r²SCAN single point (32 atoms, 16 k-points): 21 s on 4 vCPUs (AMD EPYC).", "r²SCAN single point (32 atoms, 48 k-points): 58 s on 16 vCPUs (Intel Xeon).", "r²SCAN single point with band energies, 7 runs (32 atoms): from 14 s (16 k-points, bands at 9 k-points) to 2.2 min (48 k-points, bands at 53 k-points) on 16 vCPUs, summing to 4.8 min.", "r²SCAN DFPT permittivity and Born charges with their ground state (32 atoms, 30 k-points, 384-point k-mesh for the field's response in a reduced basis): 30 min on 32 vCPUs (AMD EPYC).", "r²SCAN+SOC single point with band energies (32 atoms, 16 k-points, with a search for the band edges over many further k-points): 85 s on 16 vCPUs (AMD EPYC).", "Together these used 28 vCPU-hours."]}}